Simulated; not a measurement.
{"formula": "LaPd2Ag", "space_group": "Pmmn", "property": "plasma frequency and Fermi velocity", "method": {"name": "r²SCAN", "program": "The DFT code and BoltzTraP2 26.3.1", "known_error": "In our tests on 28 metals, its plasma frequencies missed the measured ones by 13% in the median and were mostly too high, most of all in the magnets Fe and FeSn, at 1.7 and 2.6 times the measured."}, "notes": ["BoltzTraP2 interpolated the bands from 546 irreducible k-points. The sums over the Fermi surface are at 300 K, without spin–orbit coupling. The plasma frequency is Drude's, unscreened. All electrons are taken to have one mean free path λ, which isn't calculated. Correlations that make electrons heavier are left out."], "values": {"plasma_frequency_eV": 4.04, "rms_fermi_velocity_1e5_m_per_s": 5.56, "resistivity_times_mean_free_path_1e-16_ohm_m2": 17.7, "lowest_plasma_frequency_eV": 2.91, "highest_plasma_frequency_eV": 4.69, "resistivity_times_mean_free_path_along_best_axis_1e-16_ohm_m2": 13.8, "resistivity_times_mean_free_path_along_worst_axis_1e-16_ohm_m2": 30.3}, "structure": {"origin_choice": 2, "cell": {"a": 4.695, "b": 6.3, "c": 5.556}, "sites": [["La", "2a", 0.25, 0.25, 0.1646], ["Pd", "4e", 0.25, 0.0231, 0.6591], ["Ag", "2b", 0.25, 0.75, 0.2606]], "relaxed_in": "r²SCAN", "starting_structure": "a calculated one from the Alexandria database"}, "ground_state": {"method": "r²SCAN", "program": "dft", "energy_above_hull_meV_per_atom": 64, "magnetic_order": "none"}, "notes_on_the_results": {"notes": ["The plasma frequency is 4.69 eV along a, 4.30 along b and 2.91 along c, with a root mean square of 4.04. On their own k-mesh, these sums have 0.41 states per eV and atom at the Fermi level.", "The resistivity times λ is 13.8 × 10⁻¹⁶ Ω m² along a, 15.7 along b and 30.3 along c, with a harmonic mean of 17.7."]}, "run_times": {"this_property": ["r²SCAN single point with band energies (8 atoms, 280 k-points, bands at 84 k-points): 19 s on 4 vCPUs (AMD EPYC).", "r²SCAN single point with band energies, 4 runs (8 atoms, 280 k-points): from 12 s (bands at 220 k-points) to 15 s (bands at 546 k-points) on 16 vCPUs (AMD EPYC), summing to 55 s.", "BoltzTraP2, band interpolation and Boltzmann transport, 3 runs (8 atoms, 4 bands): from 5 s (84 irreducible k-points) to 6 s (220 irreducible k-points) on 4 vCPUs (AMD EPYC), summing to 16 s.", "Together these used 17 vCPU-minutes."]}}